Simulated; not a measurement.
{"formula": "V3TeI4Cl3", "space_group": "Cm", "property": "magnetic ground state among collinear orders", "method": {"name": "r²SCAN+U+rVV10 (U = 1 eV on V)", "program": "dft", "known_error": "On oxides and halides with a U in our tests, it told rightly whether a magnet has a net moment or is an antiferromagnet in 158 of 184, missed measured ordered moments by 0.3 μB on average, and gave an order to 10 of 11 that really have none. Its competing phases and elements may have used any of our builds. Put on one zero, their energies agreed within 0.13 meV per atom in nine of ten, but about one magnetic run in fifty ended in another state."}, "notes": ["The moments are spins alone, and a site's is that within a sphere whose radius is about 0.4 of its atom's shortest bond.", "A label such as V1 counts that element's sites, in the structure's order.", "The values with spin–orbit coupling rest on a further run, with no atom moved and the spins started along c. All the others leave it out.", "The ground state's two gaps alone don't show whether spin–orbit coupling has inverted the bands.", "In our tests on five chlorides and bromides, the gap in r²SCAN with a U was up to 1.5 eV too narrow.", "With spin–orbit coupling a gap in r²SCAN+U+rVV10 is usually too narrow, unless the bands are inverted, so it needn't be nearer the real one than the gap without.", "With a U, an order of the d orbitals can distort a crystal far more than it really does."], "caution": "Some of these results are doubtful; see the notes after them.", "values": {"magnetic_order": "ferromagnetic", "kind_of_order_is_decided_in_this_method": true, "net_moment_μB_per_formula_unit": 6.0, "magnetisation_T": 0.22, "site_moments_μB": {"V1": 1.83, "V2": 2.01, "Te": -0.27, "I2": -0.06, "I1": -0.08, "I3": -0.1}, "with_spin_orbit": {"sizes_of_spin_moments_μB": {"V": {"from": 1.83, "to": 2.02}, "Te": 0.27}, "net_spin_moment_μB_per_formula_unit": 6.04}, "without_it_on_the_same_k_points": {"sizes_of_spin_moments_μB": {"V": {"from": 1.83, "to": 2.01}, "Te": 0.27}, "net_spin_moment_μB_per_formula_unit": 6.0}, "list_of_orders": [{"order": "parallel spins", "energy_meV_per_magnetic_atom": 0}, {"order": "spins opposed in none of the V2–V2 pairs at 3.37 Å, none of the V1–V2 pairs at 3.45 Å, none at 4.18 Å and all of the V1–V1 pairs at 6.43 Å", "energy_meV_per_magnetic_atom": 2.5}, {"order": "spins opposed in none of the V2–V2 pairs at 3.37 Å, none of the V1–V2 pairs at 3.45 Å, half at 4.18 Å and none of the V1–V1 pairs at 6.43 Å", "energy_meV_per_magnetic_atom": 7.1}, {"order": "spins opposed in all of the V2–V2 pairs at 3.37 Å, half of the V1–V2 pairs at 3.45 Å, half at 4.18 Å and all of the V1–V1 pairs at 6.43 Å", "energy_meV_per_magnetic_atom": 58}]}, "structure": {"cell": {"a": 13.239, "b": 7.594, "c": 6.43, "beta": 91.08}, "sites": [["V", "2a", 0, 0, 0], ["V", "4b", 0.2272, 0.2217, 0.9991], ["Te", "2a", 0.1557, 0, 0.708], ["I", "2a", 0.6515, 0, 0.7543], ["I", "2a", 0.8218, 0, 0.24], ["I", "4b", 0.4053, 0.2478, 0.7646], ["Cl", "2a", 0.3059, 0, 0.2166], ["Cl", "4b", 0.0782, 0.2244, 0.2079]], "relaxed_in": "r²SCAN+U+rVV10 (U = 1 eV on V)", "starting_structure": "a calculated one, made by putting other elements into a structure from the Materials Project or the Crystallography Open Database and relaxing it with the learned potential PET-OMat"}, "ground_state": {"method": "r²SCAN+U+rVV10", "program": "dft", "energy_above_hull_meV_per_atom": 160}, "notes_on_the_results": {"notes": ["By their coarse meshes of k-points, the list's energies can be several meV off.", "The crystal's relaxation began in space group P3m1 with 11 atoms in the primitive cell, and didn't keep that symmetry.", "This is the lowest state found from 18 collinear starts. The list's distances and energies, per V, are from rougher runs with fewer k-points, on the structure relaxed from parallel spins. With the two compared states relaxed and with the full k-points, the best other state lies 2.4 meV per V higher. The list leaves out further states, from +10.3 up.", "The electrons with a U may settle in several states, and this is the lowest that a search found in this cell. The orbitals with a U have less symmetry than the starting structure, and the atoms were free to follow."]}}